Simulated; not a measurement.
{"formula": "Mg2ZnAsN", "space_group": "P4/mmm", "property": "effective masses", "method": {"name": "r²SCAN without spin–orbit coupling or phonons, as the bare bands' conductivity masses, averaged over each edge's carriers at 300 K", "program": "The DFT code and BoltzTraP2 26.3.1"}, "notes": ["A carrier's mass is the harmonic mean over directions.", "The distance to the next band is the least at one k-point, among the states within 0.1 eV of the edge.", "Coordinates of k are in the reciprocal axes of the conventional cell."], "caution": "Some of these results are doubtful; see the notes after them.", "structure": {"cell": {"a": 4.254, "c": 4.004}, "sites": [["Mg", "2e", 0, 0.5, 0.5], ["Zn", "1a", 0, 0, 0], ["As", "1c", 0.5, 0.5, 0], ["N", "1b", 0, 0, 0.5]], "relaxed_in": "r²SCAN", "starting_structure": "a calculated one from the Alexandria database"}, "values": {"electron_mass_mₑ": 0.17, "electron_masses_by_direction_mₑ": {"in the ab plane": 0.17, "along c": 0.18}, "electron_density_of_states_mass_mₑ": 0.17, "effective_density_of_conduction_states_at_300_K_per_cm3": 1.7e+18, "conduction_bottom_at": "M", "distance_to_the_next_conduction_band_eV": 3.24, "hole_mass_mₑ": 0.34, "hole_masses_by_direction_mₑ": {"in the ab plane": 0.3, "along c": 0.45}, "hole_density_of_states_mass_mₑ": 1.5, "effective_density_of_valence_states_at_300_K_per_cm3": 4.7e+19, "valence_top_at": "near k = (0.19, 0.19, 0.5)", "distance_to_the_next_valence_band_eV": 0.1}, "ground_state": {"method": "r²SCAN", "program": "dft", "energy_above_hull_meV_per_atom": 89, "magnetic_order": "none"}, "notes_on_the_results": {"notes": ["HSE06 puts the valence top at Γ, so the holes' masses may differ from these.", "The gap of these bands, 0.22 eV, is well under HSE06's with spin–orbit coupling, 0.68, so a light band's mass is probably too light.", "The remaining notes are on the crystal's structure and ground state.", "In r²SCAN, a gap as narrow as this crystal's is often half the real one, or less."], "on_the_method": {"known_error": "These bands' gap is far from HSE06's, which our tests don't cover, and a light band's mass can then be off by a factor of two or more."}}, "run_times": {"this_property": ["r²SCAN single point with band energies, 6 runs (5 atoms, 288 k-points): from 7 s (bands at 80 k-points) to 14 s (bands at 274 k-points) on 4 vCPUs (AMD EPYC), summing to 63 s.", "BoltzTraP2, band interpolation and Boltzmann transport (5 atoms, 4 bands, 816 irreducible k-points): 56 s on 4 vCPUs (Intel Xeon).", "Together these used 7.9 vCPU-minutes."]}}